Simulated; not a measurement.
{"formula": "BaY2O2", "space_group": "I4/mmm", "property": "relaxed structure and formation energy", "method": {"name": "r²SCAN+rVV10", "program": "dft", "known_error": "On compounds with a large volume per atom in our tests, it missed measured formation enthalpies by 0.06 eV per atom and volumes by 1.7% on average. Its competing phases and elements may have used any of our builds. Put on one zero, their energies agreed within 0.13 meV per atom in nine of ten, but about one magnetic run in fifty ended in another state."}, "notes": ["A learned potential took the relaxation's first steps, and DFT finished it. No distortion of lower symmetry was looked for, except any that an order of spins or orbitals brings, so the crystal may be unstable against one.", "In our tests the cohesive energies of 22 transition metals missed by 0.4 eV per atom on average, and a compound carries its elements' errors in proportion.", "The formation energy is relative to bcc Ba, hcp Y (ferromagnetic in r²SCAN+rVV10, unlike the real metal; the moments lower that metal by about 40 meV per Y atom) and O₂ molecules.", "Without a U, r²SCAN+rVV10 can turn an insulating oxide or halide with moments into a metal."], "structure": {"cell": {"a": 3.946, "c": 18.364}, "sites": [["Ba", "2a", 0, 0, 0], ["Y", "4e", 0, 0, 0.3068], ["O", "4d", 0, 0.5, 0.25]], "relaxed_in": "r²SCAN+rVV10", "before_relaxation": {"source": "a calculated one from the Alexandria database", "space_group": "I4/mmm", "cell": {"a": 4.018, "c": 18.186}, "sites": [["Ba", "2a", 0, 0, 0], ["Y", "4e", 0, 0, 0.3066], ["O", "4d", 0, 0.5, 0.25]]}}, "values": {"formation_energy_eV_per_atom": -2.543, "cohesive_energy_eV_per_atom": 5.86, "band_gap_eV": 0.0, "states_at_fermi_level_per_eV_per_atom": null, "unenhanced_sommerfeld_coefficient_mJ_per_K2_per_mol_of_atoms": null, "density_g_per_cm3": 4.03, "volume_Å3_per_atom": 28.6, "magnetic_order": "antiferromagnetic", "kind_of_order_is_decided_in_this_method": true, "net_moment_μB_per_formula_unit": 0.0, "dimensions_of_bonding": 3, "is_polar": false, "nearest_neighbours_Å": {"Y–O": 2.23, "Ba–Ba": 3.95}, "neighbours": {"Ba": "4 Ba at 3.95 Å and 8 Y at 4.51 Å", "Y": "4 O at 2.23 Å, 8 Y (4 at 3.48 and 4 at 3.95 Å) and 4 Ba at 4.51 Å", "O": "4 Y at 2.23 Å"}, "energy_above_hull_meV_per_atom": null}, "notes_on_the_results": {"notes": ["The energy above the hull has no value, since the competing phases weren't searched for spins that no one atom holds, which could lower them too. Nor were the elements, so the formation energy may be too low. The crystal's state without spin lies at least 85 meV per atom above the hull, by our list of measured and predicted phases in the same method, and perhaps much more.", "Through its 4 O, Y shares edges with 4 Y, and corners with 4 Y (Y–O–Y 124°). That count leaves out Ba.", "The spin density's absolute value adds up to 1.28 μB per formula unit, and the moments within atomic spheres, without their signs, to 0.09. Before it's relaxed, this state lies 13.0 meV per atom below the one without spin. Another pattern of the spins is too close in energy to rank, so the pattern is in doubt, and with it the bands near the Fermi level. DFT often gives a metal weak moments that the real one lacks, so this one's may not be real.", "It has no gap, as the valence and conduction bands overlap, by at least 0.08 eV.", "No value is given for the states at the Fermi level or the Sommerfeld coefficient, since the states vary too steeply with energy there for an average to describe them."]}, "run_times": {"relaxation_and_ground_state": ["The learned potential PET-MAD, first guess at the structure, which DFT may not use (5 atoms): 9 s on 4 vCPUs (AMD EPYC).", "r²SCAN+rVV10 single point, 20 runs: from 6 s (5 atoms, 243 k-points, light settings) to 2.1 min (5 atoms, 784 k-points, spin-polarised) on 4 vCPUs, summing to 11 min.", "r²SCAN+rVV10 relaxation, 3 runs: from 15 s (5 atoms, 256 k-points, 6 steps) to 75 s (10 atoms, 392 k-points, spin-polarised, 5 steps) on 4 vCPUs, summing to 1.8 min.", "r²SCAN+rVV10 relaxation (5 atoms, 675 k-points, 5 steps): 12 s on 16 vCPUs (AMD EPYC).", "r²SCAN+rVV10 single point with band energies, 2 runs (10 atoms, 392 k-points, spin-polarised): 70 s (bands at 25 k-points) and 3.1 min (bands at 111 k-points) on 4 vCPUs (Intel Xeon).", "r²SCAN+rVV10 single point with band energies (10 atoms, 392 k-points, bands at 256 k-points, spin-polarised): 28 s on 16 vCPUs (Intel Xeon).", "Together these used 78 vCPU-minutes."]}}